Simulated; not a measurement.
{"formula": "Co2Se3S", "space_group": "C2/m", "property": "optical response and colour of a metal", "method": {"name": "r²SCAN+rVV10", "program": "dft", "known_error": "In our tests on 21 metals, its reflectance near 633 nm missed the measured one by 4 percentage points in the median, but by 19 to 28 in copper, TiN and AuAl₂, and in an earlier test by 38 in VN."}, "notes": ["The spectrum is that of independent particles, without local fields or spin–orbit coupling. The free electrons' damping isn't calculated, but taken as 0.1 eV. The transitions between bands are smeared by 0.1 eV, and their lifetimes, which would smooth peaks and dips, are left out.", "A reflectance is a flat surface's at normal incidence, and the colour is that of its mirror reflection in daylight. They and ε are means over polarisations. The film is free-standing and has that mean ε, and the sunlight is AM1.5G. The sphere is far smaller than the wavelength, and a value for a range is a mean over photon energy.", "Local fields would change ε most for light polarised perpendicular to its layers.", "The lowest plasmon is taken as the first energy at which ε₁ rises through zero with an ε₂ under 2, or under 5 if that zero is sharp. The strongest peak of energy loss can lie far higher. Over 8 eV ε₁ often grazes zero, so the plasmon can be many eV wide, and another zero could have counted. Its energy hasn't been tested against measurement."], "structure": {"cell": {"a": 11.772, "b": 3.403, "c": 11.79, "beta": 119.81}, "sites": [["Co", "4i", 0.2477, 0, 0.3693], ["Co", "4i", 0.2474, 0, 0.8669], ["Se", "4i", 0.1278, 0, 0.4829], ["Se", "4i", 0.13, 0, 0.9809], ["Se", "4i", 0.3819, 0, 0.7727], ["S", "4i", 0.3606, 0, 0.2651]], "relaxed_in": "r²SCAN+rVV10", "starting_structure": "a calculated one from the Alexandria database"}, "values": {"unscreened_plasma_energy_of_free_electrons_eV": 3.73, "least_unscreened_plasma_energy_over_polarisations_eV": 2.69, "polarisation_of_plasmon_and_onset": "in the direction in which the crystal conducts best", "lowest_plasmon_eV": 21.96, "interband_onset_eV": null, "reflectance_percent": {"450 nm": 50, "550 nm": 48, "633 nm": 48, "650 nm": 47}, "permittivity_at_633_nm": {"ε1": 2.3, "ε2": 17}, "interband_ε2": {"0.5 eV": 41, "0.75 eV": 28, "1 eV": 23, "1.25 eV": 24, "1.5 eV": 18, "2 eV": 17, "3 eV": 11, "5 eV": 5.6}, "colour_CIELAB": {"L*": 75, "a*": 2, "b*": -1, "C*": 2}, "sunlight_absorbed_by_an_opaque_piece_percent": 46, "daylight_through_a_10_nm_film_percent": 28, "width_of_hyperbolic_range_eV": 0.0, "absorption_of_a_small_sphere_in_water_um2_per_um3": {"400 to 700 nm": 17, "700 to 1350 nm": 6.9}, "mean_interband_ε2_from_800_to_2500_nm": 25}, "ground_state": {"method": "r²SCAN+rVV10", "program": "dft", "energy_above_hull_meV_per_atom": 76, "magnetic_order": "none"}, "notes_on_the_results": {"notes": ["The free electrons' plasma energy is 3.73 eV (4.4 along b, 3.9 at 6° from c and 2.7 nearly perpendicular to the bc plane). The plasmon is given for light polarised in the direction in which the crystal conducts best. That polarisation's ε₁ first rises through zero at 1.68 eV, but with an ε₂ of 15 that is too damped to count as a plasmon. The lowest zero that is sharp, or has little loss, is the plasmon at 21.96 eV.", "Up to 8 eV, the mean ε₂ of the transitions between bands has a local peak of 3.5 at 7.1 eV. For light polarised in the direction in which the crystal conducts best, the ε₂ of the transitions between bands is already over 1 at 0.3 eV, the lowest energy that is looked at, so no onset is given. A clear window, in which it stays under 1 just above the plasmon, is looked for only where the plasmon lies under 5 eV.", "At 633 nm, by axis, ε is 0.89 + 19i at 11° from c, 2.4 + 19i along b and 3.4 + 13i at 40° from a. Depending on the polarisation, the reflectance runs from 42 to 52%, a contrast of 10 points.", "The absorption of a small sphere of it in water has no strong, clear peak between 0.5 and 5 eV, but rises to 77 μm² per μm³ by 5 eV. The sphere's plasmon needs ε₁ near −3.5 and a small ε₂.", "From 2.03 eV to 4.45 eV, ε₁ is negative for one polarisation and positive for another, and that is the widest of several such stretches. But to count as hyperbolic it has to be larger in size than ε₂ in both, and no such range is 0.05 eV wide. Within that stretch it comes nearest at 4.17 eV, where ε is −2.7 + 7.2i along c and 4.8 + 13i perpendicular to the bc plane."]}, "run_times": {"this_property": ["r²SCAN+rVV10 single point with independent-particle optics (12 atoms, 400 k-points, 100-point k-mesh for the optics, 171 bands, k·p interpolation between the k-points): 99 s on 16 vCPUs (Intel Xeon)."]}}